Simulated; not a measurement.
{"formula": "CsLiGeP2", "space_group": "C2/m", "property": "electric field gradients and quadrupole couplings", "method": {"name": "r²SCAN+rVV10", "program": "dft", "known_error": "In our tests on 74 crystals, 83 quadrupole couplings of various elements lay typically 10% from the measured ones, and within 25% four times in five, though small ones can be far off."}, "notes": ["The gradients are for atoms at rest. Vzz is the tensor's principal value of largest size. A coupling is the size of eQVzz/h, for the isotope's tabulated quadrupole moment Q (Stone, IAEA, INDC(NDS)-0833, 2021). A site's number counts its element's sites in the structure's order."], "caution": "The crystal's structure or ground state is in some doubt; see the notes after the results.", "structure": {"cell": {"a": 13.213, "b": 3.891, "c": 9.982, "beta": 98.96}, "sites": [["Cs", "4i", 0.1471, 0, 0.1547], ["Li", "4i", 0.1896, 0, 0.5633], ["Ge", "4i", 0.4447, 0, 0.3485], ["P", "4i", 0.1144, 0, 0.7842], ["P", "4i", 0.3823, 0, 0.5578]], "relaxed_in": "r²SCAN+rVV10", "starting_structure": "a calculated one from the Alexandria database"}, "values": {"sites": {"Cs": {"Vzz_1e21_V_per_m2": 12.5, "asymmetry": 0.25, "isotope": "133Cs", "quadrupole_coupling_size_MHz": 1.04, "highest_NQR_line_MHz": 0.221}, "Li": {"Vzz_1e21_V_per_m2": -0.088, "asymmetry": 0.37, "Vzz_axis": "at 55° to its shortest bond (to P)", "isotope": "7Li", "quadrupole_coupling_size_MHz": 0.085, "highest_NQR_line_MHz": 0.043}, "Ge": {"Vzz_1e21_V_per_m2": -0.88, "asymmetry": 0.26, "isotope": "73Ge", "quadrupole_coupling_size_MHz": 4.19, "highest_NQR_line_MHz": 0.694}, "P1": {"Vzz_1e21_V_per_m2": -10.2, "asymmetry": 0.79}, "P2": {"Vzz_1e21_V_per_m2": -11.2, "asymmetry": 0.63}}}, "ground_state": {"method": "r²SCAN+rVV10", "program": "dft", "energy_above_hull_meV_per_atom": 56, "magnetic_order": "none"}, "notes_on_the_results": {"notes": ["The remaining notes are on the crystal's structure and ground state.", "In r²SCAN+rVV10, a gap as narrow as this crystal's is often half the real one, or less."]}, "run_times": {"this_property": ["r²SCAN+rVV10 single point with electric field gradients (10 atoms, 160 k-points): 4 s on 16 vCPUs (AMD EPYC)."]}}